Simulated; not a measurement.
{"formula": "C8H12MnN2O4S", "space_group": "Pmc2_1", "property": "effective masses", "method": {"name": "r²SCAN+rVV10 without spin–orbit coupling or phonons, as the bare bands' conductivity masses, averaged over each edge's carriers at 300 K", "program": "The DFT code and BoltzTraP2 26.3.1", "known_error": "We have no test on magnets or on bands as narrow as its electrons' and holes', whose masses depend strongly on the functional, and whose real carriers often hop as small polarons."}, "notes": ["A carrier's mass is the harmonic mean over directions.", "The distance to the next band is the least at one k-point, among the states within 0.1 eV of the edge.", "The moments are held in their order, which a real crystal may have lost at 300 K. Another order, even of nearly the same energy, can halve or double a heavy mass.", "Values are capped at 50 mₑ. A heavier mass is only rough, and the interpolation's noise can make it far too light.", "The remaining notes are on the crystal's structure and ground state.", "Without a U, the gap in r²SCAN+rVV10 of a compound with moments on an open d shell can be several times too narrow.", "r²SCAN+rVV10 can choose the wrong magnetic order, or give one to a crystal that really has none."], "structure": {"cell": {"a": 10.991, "b": 4.852, "c": 9.663}, "sites": [["N", "4c", 0.3374, 0.0652, 0], ["H", "2a", 0, 0.1215, 0.3566], ["H", "2a", 0, 0.3897, 0.7108], ["H", "4c", 0.1951, 0.4271, 0.1248], ["H", "4c", 0.2122, 0.1989, 0.4053], ["H", "4c", 0.2405, 0.111, 0.8181], ["H", "4c", 0.326, -0.0134, 0.6012], ["H", "4c", 0.3607, 0.2685, 0.0009], ["Mn", "2b", 0.5, 0.1445, 0.4194], ["C", "2a", 0, 0.0424, 0.9333], ["C", "2a", 0, 0.451, 0.1319], ["C", "4c", 0.1107, 0.143, 0.9818], ["C", "4c", 0.1102, 0.349, 0.0825], ["C", "4c", 0.2253, 0.0223, 0.9209], ["O", "2b", 0.5, 0.1188, 0.7422], ["O", "2b", 0.5, 0.4709, 0.5696], ["O", "4c", 0.3911, 0.4503, 0.2855], ["S", "2b", 0.5, 0.4218, 0.7218]], "relaxed_in": "r²SCAN+rVV10", "starting_structure": "a measured one from the Crystallography Open Database"}, "values": {"electron_mass_mₑ": 3.9, "electron_masses_by_direction_mₑ": {"along c": 1.7, "along b": 5.8, "along a": "over 50"}, "electron_density_of_states_mass_mₑ": 6.0, "effective_density_of_conduction_states_at_300_K_per_cm3": 3.7e+20, "distance_to_the_next_conduction_band_of_its_spin_eV": 0.0, "hole_mass_mₑ": 9.6, "hole_masses_by_direction_mₑ": {"along c": 3.2, "along a": "over 50", "along b": "over 50"}, "hole_density_of_states_mass_mₑ": 8.7, "effective_density_of_valence_states_at_300_K_per_cm3": 6.4e+20, "distance_to_the_next_valence_band_of_its_spin_eV": 0.04}, "ground_state": {"method": "r²SCAN+rVV10", "program": "dft", "energy_above_hull_meV_per_atom": 146, "magnetic_order": "antiferromagnetic"}, "notes_on_the_results": {"notes": ["Electrons: 1.69 mₑ along c, 5.81 along b and 73 along a, with a harmonic mean of 3.85. Their density-of-states mass, with all bands and valleys, is 6.04 mₑ. At the edge's own wavevector, the next band of its spin lies 0.04 eV higher. Among the states within 0.1 eV of the edge, that vertical distance falls to zero.", "Holes: 3.23 mₑ along c, 870 along a and 960 along b, with a harmonic mean of 9.62. Their density-of-states mass, with all bands and valleys, is 8.71 mₑ. At the edge's own wavevector, the next band of its spin lies 0.15 eV lower. Among the states within 0.1 eV of the edge, that vertical distance falls to about 0.04 eV.", "The magnetic cell is twice as large as the crystal's primitive cell. That folds the bands, so the next band can be the same one, brought from another wavevector."]}, "run_times": {"this_property": ["r²SCAN+rVV10 single point with band energies, 6 runs (112 atoms, 36 k-points, spin-polarised): from 75 s (bands at 1 k-point) to 21 min (bands at 320 k-points) on 16 vCPUs (AMD EPYC), summing to 51 min.", "BoltzTraP2, band interpolation and Boltzmann transport (112 atoms, 24 bands, 238 irreducible k-points): 6 s on 4 vCPUs (AMD EPYC).", "Together these used 14 vCPU-hours."]}}